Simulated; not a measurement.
{"formula": "Tl2PuBr6", "space_group": "P-31m", "property": "magnetic ground state among collinear orders", "method": {"name": "r²SCAN+rVV10", "program": "dft", "known_error": "On compounds of Ce, Yb and the actinides in our tests, it told rightly whether a magnet has a net moment or is an antiferromagnet in 29 of 41, and gave moments to 30 of 43 that have no magnetic order."}, "notes": ["The moments are spins alone, and a site's is that within a sphere whose radius is about 0.4 of its atom's shortest bond.", "The values with spin–orbit coupling rest on a further run, with no atom moved and the spins started along c. All the others leave it out. A small change in an actinide's spin doesn't show that the coupling matters little.", "A partly filled 5f shell has several states in r²SCAN, and a calculation can end in one that is up to 0.1 eV per atom above the lowest, with another gap and another ranking of the magnetic orders.", "The moments on plutonium are the spins alone, without the orbital moment, which opposes the spin and is usually as large or larger. The real moments on plutonium, and their order, may be quite different, or they may vanish. With five 5f electrons plutonium's real moment is about 1 μB at most, and with six it is zero, so a larger spin here doesn't mean a larger real moment.", "r²SCAN puts the filled 5f levels of plutonium too high and the empty ones too low, so the real gap may be much wider than r²SCAN's, as it was by 1.5 to 2 eV in our tests of three dioxides."], "caution": "Some of these results are doubtful; see the notes after them.", "structure": {"cell": {"a": 7.903, "c": 6.373}, "sites": [["Tl", "2c", "1/3", "2/3", 0], ["Pu", "1a", 0, 0, 0], ["Br", "6k", 0.2842, 0, 0.2534]], "relaxed_in": "r²SCAN+rVV10", "starting_structure": "a calculated one, made by putting other elements into a structure from the Materials Project or the Crystallography Open Database and relaxing it with the learned potential PET-OMat"}, "values": {"magnetic_order": "antiferromagnetic", "kind_of_order_is_decided_in_this_method": false, "net_moment_μB_per_formula_unit": 0.0, "site_moments_μB": {"Pu": [4.05, -4.05], "Br": [0.04, -0.04]}, "with_spin_orbit": {"sizes_of_spin_moments_μB": {"Pu": 3.84}}, "without_it_on_the_same_k_points": {"sizes_of_spin_moments_μB": {"Pu": 4.05}}, "list_of_orders": [{"order": "the ground state's order (spins opposed in none of the Pu–Pu pairs at 6.37 Å and 2/3 at 7.90 Å)", "energy_meV_per_magnetic_atom": -0.6}, {"order": "spins opposed in all of the Pu–Pu pairs at 6.37 Å and 2/3 at 7.90 Å", "energy_meV_per_magnetic_atom": -0.5}, {"order": "parallel spins", "energy_meV_per_magnetic_atom": 0}, {"order": "spins opposed in all of the Pu–Pu pairs at 6.37 Å and none at 7.90 Å", "energy_meV_per_magnetic_atom": 0.2}]}, "ground_state": {"method": "r²SCAN+rVV10", "program": "dft", "energy_above_hull_meV_per_atom": 54}, "notes_on_the_results": {"notes": ["By their coarse meshes of k-points, the list's energies can be several meV off.", "The lowest orders that were compared lie within 1 meV per magnetic atom of each other, so in this method the crystal would order only below about 10 K, if at all, unless other pairs of spins couple more strongly.", "The crystal lies 54 meV per atom above another structure of this formula, one from Alexandria in space group P2_1/c.", "The magnetic order is undecided, since the lowest states are too close to rank with confidence. One of them has a net moment of 4.0 μB per formula unit, and the values are for another. Spins are parallel out to 6.37 Å, and opposed in 2/3 of the Pu–Pu pairs at 7.90 Å and in 2/3 at 10.15 Å. The spins form alternating (100) layers, 6.8 Å apart. With its spins parallel, the net moment is 4.00 μB per formula unit, which counts the spin outside the spheres too.", "This is the lowest state found from eight collinear starts. The list's distances and energies, per Pu, are from rougher runs with fewer k-points, on the structure relaxed from parallel spins. With the full k-points, and relaxed only where that promised a gain, this state lies 0.7 meV per Pu below parallel spins. Relaxing this order promised next to no gain, so its structure is the one to which the parallel start relaxed. The gap depends on the order: in r²SCAN+rVV10 and on the same k-points, another state, with a net moment of 4.0 μB per formula unit, has a gap that is 0.12 eV narrower."]}}